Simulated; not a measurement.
{"formula": "BaIrZn3", "space_group": "Pm-3m", "property": "plasma frequency and Fermi velocity", "method": {"name": "r²SCAN", "program": "The DFT code and BoltzTraP2 26.3.1", "known_error": "In our tests on 28 metals, its plasma frequencies missed the measured ones by 13% in the median and were mostly too high, most of all in the magnets Fe and FeSn, at 1.7 and 2.6 times the measured."}, "notes": ["BoltzTraP2 interpolated the bands from 182 irreducible k-points. The sums over the Fermi surface are at 300 K, without spin–orbit coupling. The plasma frequency is Drude's, unscreened. All electrons are taken to have one mean free path λ, which isn't calculated. Correlations that make electrons heavier are left out."], "values": {"plasma_frequency_eV": 4.57, "rms_fermi_velocity_1e5_m_per_s": 6.09, "resistivity_times_mean_free_path_1e-16_ohm_m2": 16.6}, "structure": {"cell": {"a": 4.87}, "sites": [["Ba", "1a", 0, 0, 0], ["Ir", "1b", 0.5, 0.5, 0.5], ["Zn", "3c", 0, 0.5, 0.5]], "relaxed_in": "r²SCAN", "starting_structure": "a calculated one from the Open Quantum Materials Database"}, "ground_state": {"method": "r²SCAN", "program": "dft", "energy_above_hull_meV_per_atom": 0, "magnetic_order": "none"}, "notes_on_the_results": {"notes": ["On their own k-mesh, these sums have 0.50 states per eV and atom at the Fermi level."]}, "run_times": {"this_property": ["r²SCAN single point with band energies, 5 runs (5 atoms, 500 k-points): from 15 s (bands at 40 k-points) to 27 s (bands at 85 k-points) on 4 vCPUs (Intel Xeon), summing to 1.7 min.", "BoltzTraP2, band interpolation and Boltzmann transport, 3 runs (5 atoms, 4 bands): from 6 s (40 irreducible k-points) to 7 s (182 irreducible k-points) on 4 vCPUs (AMD EPYC), summing to 19 s.", "Together these used 7.9 vCPU-minutes."]}}